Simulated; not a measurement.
{"formula": "Y2Ag2In", "space_group": "P4/mbm", "property": "plasma frequency and Fermi velocity", "method": {"name": "r²SCAN", "program": "The DFT code and BoltzTraP2 26.3.1", "known_error": "In our tests on 28 metals, its plasma frequencies missed the measured ones by 13% in the median and were mostly too high, most of all in the magnets Fe and FeSn, at 1.7 and 2.6 times the measured."}, "notes": ["BoltzTraP2 interpolated the bands from 1485 irreducible k-points. The sums over the Fermi surface are at 300 K, without spin–orbit coupling. The plasma frequency is Drude's, unscreened. All electrons are taken to have one mean free path λ, which isn't calculated. Correlations that make electrons heavier are left out."], "values": {"plasma_frequency_eV": 3.99, "rms_fermi_velocity_1e5_m_per_s": 4.23, "resistivity_times_mean_free_path_1e-16_ohm_m2": 14.3, "lowest_plasma_frequency_eV": 3.31, "highest_plasma_frequency_eV": 5.07, "resistivity_times_mean_free_path_along_best_axis_1e-16_ohm_m2": 9.08, "resistivity_times_mean_free_path_along_worst_axis_1e-16_ohm_m2": 20.1}, "structure": {"cell": {"a": 7.813, "c": 3.904}, "sites": [["Y", "4g", 0.1722, 0.6722, 0], ["Ag", "4h", 0.3734, 0.8734, 0.5], ["In", "2b", 0, 0, 0.5]], "relaxed_in": "r²SCAN", "starting_structure": "a calculated one from the Alexandria database"}, "ground_state": {"method": "r²SCAN", "program": "dft", "energy_above_hull_meV_per_atom": 8, "magnetic_order": "none"}, "notes_on_the_results": {"notes": ["The plasma frequency is 3.31 eV in the ab plane and 5.07 along c, with a root mean square of 3.99. On their own k-mesh, these sums have 0.81 states per eV and atom at the Fermi level.", "The resistivity times λ is 20.1 × 10⁻¹⁶ Ω m² in the ab plane and 9.08 along c, with a harmonic mean of 14.3."]}, "run_times": {"this_property": ["r²SCAN single point with band energies (10 atoms, 180 k-points, bands at 42 k-points): 11 s on 4 vCPUs (AMD EPYC).", "r²SCAN single point with band energies, 9 runs (10 atoms, 180 k-points): from 7 s (bands at 100 k-points) to 21 s (bands at 743 k-points) on 16 vCPUs (AMD EPYC), summing to 2.3 min.", "BoltzTraP2, band interpolation and Boltzmann transport, 5 runs (10 atoms, 9 bands): from 3 s (42 irreducible k-points) to 18 s (1,485 irreducible k-points) on 4 vCPUs (AMD EPYC), summing to 38 s.", "Together these used 41 vCPU-minutes."]}}